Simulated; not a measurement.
{"formula": "YIrSi", "space_group": "P2_1/c", "property": "orbital make-up of the electronic states", "method": {"name": "r²SCAN, with Löwdin's projections of the states", "program": "our DFT code", "known_error": "In our tests on 61 crystals, our DFT code and VASP agreed within 0.05 eV on a centre and 1 point on a share nine times in ten, but another choice of orbitals often changes a share by 10 to 60% of itself, and typically moves a centre by 0.1 eV, or by 0.3 for an early metal's d and 0.7 for a metal's p."}, "notes": ["Our DFT code projects the states on free atoms' orbitals, made orthogonal by Löwdin's method, and our own script averages over energy, so counts and shares are approximate.", "A shell's centre is the mean energy of the middle 80% of its filled states, over all its element's atoms, and its marks are the means around their 10% and 90% points. Its count includes its share of the bonds, so a formally empty shell has one too.", "Energies are from the Fermi level, and states are counted down to −12 eV, or −17 for Y 4d and Si 3p. A shell may have gaps between its marks, so its centre is a mean and needn't be a level. Weight in a distant band can pull a mark far out, and the centre too.", "Densities of states are of both spins, and are converged to about 5%, except beside narrow peaks and in dips. Those at the Fermi level are averaged over about 0.1 eV, so beside a steep edge they take in its tail.", "The rest of the states lies in shells that aren't named, such as most elements' outer s, or in no orbital, as between the atoms. Most metals' empty p shells aren't projected on, so their neighbours' counts and shares take in part of that weight.", "The d shell of Y is wide enough to take in part of the neighbours' states, so its weight in the filled states and at the Fermi level can be too high.", "These states are calculated without spin–orbit coupling, which would split Ir 5d."], "caution": "The crystal's structure or ground state is in some doubt; see the notes after the results.", "values": {"filled_shells": {"Y 4d": {"electrons_per_atom": 2.1, "centre_eV": -2.85, "lower_mark_eV": -7.2, "upper_mark_eV": -0.5}, "Ir 5d": {"electrons_per_atom": 8.1, "centre_eV": -3.25, "lower_mark_eV": -5.4, "upper_mark_eV": -1.6}, "Si 3p": {"electrons_per_atom": 2.9, "centre_eV": -3.89, "lower_mark_eV": -6.2, "upper_mark_eV": -1.1}}, "states_at_the_fermi_level_per_eV_per_atom": 0.28, "mean_states_per_eV_per_atom_in_ranges_from_the_fermi_level": {"−1.5 to 0 eV": 0.45, "−0.3 to 0 eV": 0.26, "0 to 0.3 eV": 0.31, "0 to 1.5 eV": 0.56}, "shares_at_the_fermi_level_percent": {"Y 4d": 43, "Ir 5d": 21, "Si 3p": 17, "the rest": 19}, "states_at_the_fermi_level_per_eV_per_atom_of_its_element": {"Y 4d": 0.36, "Ir 5d": 0.18, "Si 3p": 0.15}}, "structure": {"cell": {"a": 5.771, "b": 5.549, "c": 7.673, "beta": 114.4}, "sites": [["Y", "4e", 0.2037, 0.1307, 0.3811], ["Ir", "4e", 0.3808, 0.6007, 0.2968], ["Si", "4e", 0.2314, 0.6289, 0.5401]], "relaxed_in": "r²SCAN", "starting_structure": "a calculated one from the Alexandria database"}, "ground_state": {"method": "r²SCAN", "program": "our DFT code", "energy_above_hull_meV_per_atom": 23, "magnetic_order": "none"}, "notes_on_the_results": {"notes": ["Within 1.5 eV of the Fermi level the density of states, per eV and atom and averaged over about 0.1 eV, is highest (0.79) at −1.30 eV. Within 1.5 eV of the Fermi level it is lowest (0.25) at −0.95 eV.", "The remaining notes are on the crystal's structure and ground state.", "The crystal lies 23 meV per atom above another structure of this formula, one from the Materials Project in space group Pnma."]}, "run_times": {"this_property": ["Our DFT code, r²SCAN single point with density of states (12 atoms, 245 k-points, 1,440-point k-mesh for the density of states): 30 s on 16 vCPUs (AMD EPYC)."]}}